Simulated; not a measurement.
{"fragment": "MoOI4", "formula": "MoOI4", "face": "Mo(111)", "about": "Part of a network of reactions for the thermal atomic layer deposition of Mo on itself. The slab was cut from the crystal at rev-vdW-DF2's lattice (a = 3.149 Å), and is 9.7 Å thick, with its lowest 50% of atoms held. In rev-vdW-DF2 its surface energy is 8% above that of the lowest face that was tried, (110). In rev-vdW-DF2's tests of this slab with Cl, CO and an adatom, a finer k-mesh than the energies' moved an energy of adsorption by up to 0.03 eV (1.5%), a wider cell (where the site was the same) by 0.010 eV (0.6%), and more held layers by 0.06 eV (3.7%), where the percentages are of those energies' mean size.", "method": "Plane-wave PAW DFT. rev-vdW-DF2 made the structures and vibrations, from starts that learned potentials proposed, and r²SCAN+rVV10, optB88-vdW and RPBE are single points on those structures. optB88-vdW is close kin to rev-vdW-DF2, so their agreement shows little, and RPBE has no dispersion, so it binds large fragments too weakly. A star marks what is adsorbed. Each fragment is alone in its cell on a clean face, where a film that grows is crowded and rough. Energies are electronic, with no zero-point energy unless they say so. The slab is Mo84, with its lowest 42 atoms held, in a cell of 1.20 nm² by 27.5 Å, with a dipole correction. Its k-mesh is 2×2 shifted for structures and 3×3 shifted for energies, which are extrapolated from a Gaussian smearing of 0.2 eV. Each energy had a search for lower electronic states. rev-vdW-DF2's also tested for a magnet, and the other methods have spin only where it found one. Free molecules and solids were relaxed in rev-vdW-DF2 too, in cells and meshes of their own, and each method has one cutoff for them and the slab. Atoms count as bonded within 1.22 times the sum of their covalent radii plus 0.1 Å, and hollows of different stacking aren't told apart. Wavenumbers are with the slab held still, so by the reduced mass the stretch of a bond to one of its atoms is too low, by up to about half where that atom is much the lighter.", "search": "The learned potential PET-MAD relaxed 112 starts, which were made by docking it at random sites. Another learned potential relaxed 144 more starts. DFT relaxed 5 of the proposed structures.", "known_errors": ["Against 9 binding energies of H, O and small molecules on Ru, Rh and Ir, derived from measurements, the mean absolute error was 0.33 eV (29% of the mean size) in rev-vdW-DF2, 0.49 (43%) in r²SCAN+rVV10, 0.33 (29%) in optB88-vdW and 0.29 (25%) in RPBE. In rev-vdW-DF2, all of them were too strong. RPBE's error is mostly that of NH₃ and two alkanes, which it binds too weakly or not at all. In rev-vdW-DF2, 7 differences between them of over 0.2 eV (0.61 on average) were 25% off, and 100% had the right sign. So rev-vdW-DF2 missed our pass mark (0.2 eV and 25%, with differences under 50% off and 85% right in sign). Trends between faces are barely tested. No measured case had a halogen, a precursor or a large ligand, or was on Mo or a compound.", "In all 26 whole reactions that were checked against tabulated enthalpies (of metal halides, carbonyls and RuO₄), all four methods put the way from the gaseous precursor to the film too far uphill, by a mean 1.6 to 1.9 eV a molecule (47% to 57% of the mean size). Their spread doesn't show this error, and how it's shared among the steps is unknown.", "A random 75 early fragments were searched again, about three times as hard and from another seed. In rev-vdW-DF2 that found a state over 0.1 eV lower (3% of a mean formation energy) in 6 of them, by at most 0.8 eV. The larger ones among them had had about 50 to 65 starts on PET-MAD, where later ones have 112."], "first_starts_that_became_something_else_on_PET-MAD": {"MoOI* + 3 I*": 56, "MoOI2* + 2 I*": 44, "MoO* + 4 I*": 8, "MoOI3* + I*": 4}, "outcome": "No minimum was found in which it stays whole. In rev-vdW-DF2 the lowest of its starts relaxed to MoOI3* + I*.", "run_times": ["a search for a fragment's poses with the learned potential PET-MAD (90 atoms): 482 s on 16 vCPUs (AMD EPYC).", "relaxations with a learned potential, and not DFT (90 atoms): 33 s on one shared H100.", "rev-vdW-DF2 relaxation of a slab, 6 runs (84 to 90 atoms): 71 to 1,609 s each on 16 vCPUs (AMD EPYC, Intel Xeon).", "rev-vdW-DF2 single point on a slab, with a search for lower electronic states, 2 runs (84 atoms): 73 to 595 s each on 16 vCPUs (AMD EPYC, Intel Xeon).", "r²SCAN+rVV10 single point on a slab, with a search for lower electronic states (84 atoms): 220 s on 16 vCPUs (AMD EPYC).", "optB88-vdW single point on a slab, with a search for lower electronic states (84 atoms): 70 s on 16 vCPUs (AMD EPYC).", "RPBE single point on a slab, with a search for lower electronic states (84 atoms): 80 s on 16 vCPUs (AMD EPYC)."]}